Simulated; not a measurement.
{"formula": "Cr3Si", "space_group": "Pm-3n", "property": "relaxed structure and ground state", "method": {"name": "optB86b-vdW", "program": "VASP 6.6.1", "in_general": "The crystal is relaxed with density functional theory in VASP, a plane-wave PAW code, using optB86b-vdW, a nonlocal van der Waals functional, with spin. DFT starts from a learned potential's guess (PET-MAD or PET-OMat) where that lies near the starting structure, and from the starting structure too where the guess goes far. A few collinear magnetic orders are tried wherever a moment survives, and the relaxation keeps the starting symmetry unless such an order lowers it. All this is at 0 K, for perfectly ordered crystals, without zero-point energy, spin–orbit coupling or a Hubbard U. VASP gives the energies, forces and stresses, and our own optimiser moves the atoms and the cell, with the stress corrected for the finite cutoff."}, "values": {"volume_Å3_per_atom": 11.31, "density_g_per_cm3": 6.76, "formation_energy_eV_per_atom": -0.336, "band_gap_eV": 0.0, "magnetic_order": "none"}, "structure": {"cell": {"a": 4.49}, "sites": [["Cr", "6c", 0.25, 0, 0.5], ["Si", "2a", 0, 0, 0]], "relaxed_in": "optB86b-vdW", "starting_structure": "a measured one from the Crystallography Open Database", "before_relaxation": {"space_group": "Pm-3n", "cell": {"a": 4.555}, "sites": [["Cr", "6c", 0.25, 0, 0.5], ["Si", "2a", 0, 0, 0]]}}, "measured": ["Measured at an unlisted temperature: a = 4.555 Å (Arkiv foer Kemi, Mineralogi och Geologi, A 11, 1, 1933; COD 1010032). Cells that old were often given in kX units, and so may be 0.2% too short. The relaxed volume is 4.2% smaller."], "notes_on_the_results": {"notes": ["Relaxed Cr₃Si: space group Pm-3n, 8 atoms in the primitive cell, 11.31 Å³ per atom, 6.76 g/cm³", "Neighbours: Cr has 10 Cr (2 at 2.24 and 8 at 2.75 Å) and 4 Si at 2.51 Å. Si has 12 Cr at 2.51 Å [icosahedron]. The shortest Si–Si distance is 3.89 Å.", "Formation energy: −0.336 eV per atom, from antiferromagnetic bcc Cr (space group Im-3m) and Si (space group Fd-3m).", "Magnetism: no moments. No lower state came from starting with parallel or opposed spins.", "Band gap (optB86b-vdW): none, so it is a metal. The density of states at the Fermi level, averaged over about 0.1 eV, is 0.68 per eV per atom."]}, "run_times": {"this_calculation": ["VASP, optB86b-vdW single point, 10 runs (8 atoms): from 29 s (256 k-points, light settings) to 3.3 min (256 k-points, spin-polarised, light settings) on 16 vCPUs (AMD EPYC), summing to 13 min.", "VASP, optB86b-vdW single point, 7 runs (16 atoms, 128 k-points, spin-polarised, light settings): 2.3 to 8.3 min each on 32 vCPUs, summing to 29 min.", "The learned potential PET-OMat, finite-difference Hessian to precondition DFT's relaxation (8 atoms): 7 s on 4 vCPUs (AMD EPYC).", "VASP, optB86b-vdW relaxation (8 atoms, 256 k-points, 3 steps): 70 s on 16 vCPUs (AMD EPYC).", "VASP, optB86b-vdW single point with band energies (8 atoms, 500 k-points, bands at 68 k-points): 70 s on 16 vCPUs (Intel Xeon).", "Together these used 19 vCPU-hours."]}}